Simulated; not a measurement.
{"formula": "Hf2ON2", "space_group": "P1", "property": "spin–orbit splittings at the band edges", "method": {"name": "r²SCAN with spin–orbit coupling", "program": "dft", "known_error": "In our tests on 11 semiconductors with no atom heavier than tellurium, r²SCAN's split-off energies were typically 5% under the measured ones (in Carrier and Wei, arXiv:cond-mat/0403409), while its gaps are usually too narrow, and its spin splittings have had only one test against measurement (Sakano et al., arXiv:1205.3005)."}, "notes": ["The bands, and so the gap, were made self-consistent with spin–orbit coupling, with no atom moved.", "Coordinates of k are in the reciprocal axes of the conventional cell.", "The remaining notes are on the crystal's structure and ground state.", "The gap in r²SCAN is typically 20 to 30% too narrow, by our tests."], "caution": "The crystal's structure or ground state is in some doubt; see the notes after the results.", "values": {"r²SCAN_gap_without_the_coupling_eV": 2.43, "r²SCAN_gap_with_the_coupling_eV": 2.42, "valence_top_at": "near k = (0.5, 0.42, −0.46)", "conduction_bottom_at": "Γ", "valence_spin_splitting_meV": 17, "valence_spin_splitting_coefficient_α_eV_Å": 0.19, "conduction_spin_splitting_meV": 0, "conduction_spin_splitting_coefficient_α_eV_Å": "under 0.05"}, "structure": {"cell": {"a": 8.648, "b": 8.719, "c": 8.723, "alpha": 109.67, "beta": 109.34, "gamma": 109.16}, "sites": [["Hf", "1a", 0, 0, 0], ["Hf", "1a", 0.0036, 0.4926, 0.4934], ["Hf", "1a", 0.0453, 0.8107, 0.2752], ["Hf", "1a", 0.2196, 0.5304, 0.2358], ["Hf", "1a", 0.2508, 0.2789, 0.5267], ["Hf", "1a", 0.2638, 0.782, 0.0274], ["Hf", "1a", 0.287, 0.0276, 0.8187], ["Hf", "1a", 0.473, 0.7425, 0.7872], ["Hf", "1a", 0.501, 0.5612, 0.0621], ["Hf", "1a", 0.5054, 0.0686, 0.5602], ["Hf", "1a", 0.5264, 0.3037, 0.2648], ["Hf", "1a", 0.7066, 0.5175, 0.7383], ["Hf", "1a", 0.7421, 0.7697, 0.5284], ["Hf", "1a", 0.7608, 0.2899, 0.0383], ["Hf", "1a", 0.795, 0.039, 0.3136], ["Hf", "1a", 0.9746, 0.2557, 0.7873], ["O", "1a", 0.0252, 0.0145, 0.7417], ["O", "1a", 0.2437, 0.0422, 0.5649], ["O", "1a", 0.2606, 0.5099, 0.4887], ["O", "1a", 0.5204, 0.0035, 0.7819], ["O", "1a", 0.708, 0.0009, 0.518], ["O", "1a", 0.7923, 0.7717, 0.2991], ["O", "1a", 0.8021, 0.5565, 0.5411], ["O", "1a", 0.9759, 0.7258, 0.9943], ["N", "1a", 0.0134, 0.0451, 0.2553], ["N", "1a", 0.0265, 0.2902, 0.5736], ["N", "1a", 0.2083, 0.7437, 0.7521], ["N", "1a", 0.2214, 0.5085, 0.9835], ["N", "1a", 0.2778, 0.0482, 0.0671], ["N", "1a", 0.3012, 0.8195, 0.3025], ["N", "1a", 0.4808, 0.2655, 0.4814], ["N", "1a", 0.4849, 0.5454, 0.3077], ["N", "1a", 0.4886, 0.5043, 0.7964], ["N", "1a", 0.5097, 0.3086, 0.009], ["N", "1a", 0.5306, 0.8259, 0.0635], ["N", "1a", 0.7212, 0.7935, 0.7653], ["N", "1a", 0.7399, 0.2341, 0.2552], ["N", "1a", 0.7669, 0.3239, 0.7995], ["N", "1a", 0.979, 0.5544, 0.2681], ["N", "1a", 0.9951, 0.2444, 0.0391]], "relaxed_in": "r²SCAN", "starting_structure": "a calculated one from the Materials Project"}, "ground_state": {"method": "r²SCAN", "program": "dft", "energy_above_hull_meV_per_atom": 6, "magnetic_order": "none"}, "notes_on_the_results": {"notes": ["Without the coupling, neither edge is a threefold level that lies clear of the other bands, so no split-off energy is given.", "Spins at the valence edge: the band's two branches lie 17 meV apart. The edge lies 0.064 Å⁻¹ from the zone-boundary point k = (0.5, 0.5, −0.5), where time reversal makes them meet, and 7.9 meV higher than the band there. Near that point they part by 2αk, with a linear coefficient α of 0.19 eV Å along [1 −2 2], 0.06 roughly along [3 3 2], and next to nothing at right angles to both. The spins keep mostly to one axis, roughly along [3 2 1]. Their component along it makes up 91% of their squared length, with each direction of k weighted by its splitting squared. Rashba's pattern makes up 33% of the spins' squared length, with the same weights.", "Spins at the conduction edge: the band's two branches lie within 1 meV of each other. Near Γ they have no splitting that is linear in k, or one with a coefficient under 0.05 eV Å. The fit gives about 0.048, which is too small to be resolved here.", "The remaining notes are on the crystal's structure and ground state.", "The crystal lies 6 meV per atom above another structure of this formula, one from the Materials Project in space group P1 too but with its atoms arranged differently."]}, "run_times": {"this_property": ["r²SCAN+SOC single point with band energies (40 atoms, 3×3×3 k-mesh, with a search for the band edges over many further k-points): 9.9 min on 16 vCPUs (Intel Xeon)."]}}